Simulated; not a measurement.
{"formula": "LaPdTl", "space_group": "P-62m", "property": "Raman spectrum", "method": {"name": "harmonic modes at Γ, from force constants by perturbation theory in r²SCAN", "program": "The DFT code, with our own scripts for the modes and their symmetries", "known_error": "In our tests on 8 metals, half of 23 measured Raman lines were met within 2.1%, but three were 13 to 15% off."}, "notes": ["The lines' areas aren't calculated.", "The k-points can move a metal's low modes far: in our tests a denser mesh raised one by half in one metal, and made a large imaginary one real in another.", "The vibrations are calculated without spin–orbit coupling, which can shift them with such heavy atoms."], "caution": "Some of these results are doubtful; see the notes after them.", "values": {"lines_allowed_by_symmetry": 10, "strongest_line_cm-1": null, "strongest_line_percent_of_area": null, "strongest_line_efficiency_1e-9_per_cm_per_sr": null, "total_efficiency_1e-9_per_cm_per_sr": null, "lines": [{"frequency_cm-1": 57, "symmetry": "E′", "kinetic_energy_and_motion": "Tl 55%, Pd 39%"}, {"frequency_cm-1": 66, "symmetry": "A1′", "kinetic_energy_and_motion": "Tl 56%, La 44%"}, {"frequency_cm-1": 68, "symmetry": "E″", "kinetic_energy_and_motion": "Tl 85%"}, {"frequency_cm-1": 79, "symmetry": "E′", "kinetic_energy_and_motion": "La 70%, Tl 24%"}, {"frequency_cm-1": 84, "symmetry": "E″", "kinetic_energy_and_motion": "La 85%"}, {"frequency_cm-1": 90, "symmetry": "E′", "kinetic_energy_and_motion": "Pd 87%"}, {"frequency_cm-1": 96, "symmetry": "E′", "kinetic_energy_and_motion": "Pd 83%"}, {"frequency_cm-1": 110, "symmetry": "E′", "kinetic_energy_and_motion": "Pd 57%, Tl 38%"}, {"frequency_cm-1": 117, "symmetry": "E′", "kinetic_energy_and_motion": "La 65%, Tl 32%"}, {"frequency_cm-1": 122, "symmetry": "A1′", "kinetic_energy_and_motion": "La 56%, Tl 44%"}], "optical_modes_by_where_symmetry_allows_them": {"Raman": "2A1′ + 2E″", "infrared": "3A2″", "Raman and infrared": "6E′", "neither Raman nor infrared": "A1″ + 2A2′"}}, "structure": {"cell": {"a": 7.977, "c": 4.021}, "sites": [["La", "3f", 0.409, 0, 0], ["Pd", "1a", 0, 0, 0], ["Pd", "2d", "1/3", "2/3", 0.5], ["Tl", "3g", 0.7428, 0, 0.5]], "relaxed_in": "r²SCAN", "starting_structure": "a measured one from the Crystallography Open Database"}, "ground_state": {"method": "r²SCAN", "program": "dft", "energy_above_hull_meV_per_atom": 0, "magnetic_order": "none"}, "notes_on_the_results": {"notes": ["In r²SCAN the crystal has no gap, so any laser would be in resonance.", "A separate calculation of its harmonic spectrum, by frozen waves, found no imaginary mode at its own wavevectors."]}, "run_times": {"this_property": ["r²SCAN DFPT Γ-point phonons with their ground state (9 atoms, 588 k-points): 25 min on 16 vCPUs (Intel Xeon)."]}}